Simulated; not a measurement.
{"title": "Diffusion of Sc through orthorhombic MoN, by Mo vacancies", "series": ["Guests in orthorhombic MoN, on the Mo site", "Sc in conducting nitrides, on a metal's site"], "method": "Plane-wave PAW DFT in our DFT code, in a neutral periodic cell of the ideal crystal, of fixed size, at 0 K, with no zero-point energy or spin–orbit coupling. The learned potential PET-OMat-S 1.0 proposed starting structures, and gives none of the values. r²SCAN relaxed them with quicker settings: a 2×2×2 k-mesh, a smearing of 0.2 eV, coarser grids, larger cores for a host's late metals, and plane waves that fade out around 390 eV. r²SCAN's energies are single points at those structures, on a 7×7×6 mesh (interpolated from a coarser one) with that cutoff at 510 eV and a search for lower electronic and magnetic states, and are extrapolated from a smearing of 0.1 eV to none. PBEsol, RPBE and optB86b-vdW gave single points on the coarse mesh, with spin only where r²SCAN has moments and with those structures stretched to each one's own lattice, and take r²SCAN's correction for the mesh.", "search": "The potential found 19 forms and tried 103 paths between them. r²SCAN then made 18 relaxations, screened the saddles that could matter by single points, and made 21 climbing-image elastic bands, from bent starts. No saddle's vibrations were calculated. The search allows one vacancy, within 4.8 Å of the guest, and at most one host atom on a wrong site, so it leaves out clusters of vacancies. This is diffusion through the perfect lattice, while in a real film grain boundaries are often much faster.", "definitions": "The migration barrier is the highest saddle of the lowest path found on which the guest can travel without end, over the defect's lowest form. The pair has to travel as a whole, so the vacancy must also get round the guest, or leave it and come back. A binding energy is positive where the two attract. The activation energies are the highest saddle over the lone guest on its site, with and without the cost of making the vacancy, and hold at low temperature while few guests are paired. But where a vacancy costs less than the binding energy, most guests on these sites are paired in equilibrium, so the one with equilibrium vacancies counts from the pair, and equals the migration barrier. Clusters aren't allowed for. A guest that prefers another sort of site has to pay that difference too. A removed host atom goes to a reservoir at either of two limits. Each is where the host meets that pure element (body-centred cubic Mo; N₂ gas) or, if that comes first, where the other element's vacancies cost nothing. Each method has its own limits, which are named as in r²SCAN. These are outer bounds, which ignore antisites, the host's other compounds and any that the guest would form. A relaxation volume is by how much the defect would swell the crystal at a fixed shape (which the bulk modulus also assumes), and directions are on the conventional cell's three axes.", "known_errors": "Against measurements, the main method's activation energies with equilibrium vacancies, taken at a pure element's chemical potential or midway between the two and not at these records' narrower limits, were 51% off on average (2.25 eV, and at worst 101% too high, for Mo in MoSi₂) for 10 cases in TiC, ZrC, NbC, NiAl, MoSi₂, TiSi₂, CoSi₂ and TiN, and 9 were too high. That misses our mark for the values. The other functionals erred alike. The cell's size and the search's limits explain a part. The rest, which wasn't tested, is probably that real samples are off stoichiometry, and diffuse by clusters of defects or along boundaries. So diffusion in a real film may be many decades faster. The barrier wasn't checked apart from the other terms. In tests, a final mesh 1.6 times as dense moved 9 barriers by 0.01 eV on average (0.4% of their size, and 0.03 eV at most), and 21 vacancies' formation energies by 0.03 eV on average (1.4% of their size, and 0.13 eV at most). Cells of twice the size moved 14 barriers by 0.09 eV on average (3.0% of their size, and 0.39 eV at most), and 12 vacancies' formation energies by 0.07 eV on average (2.3% of their size, and 0.29 eV at most). VASP in our DFT code's place moved 7 barriers by 0.01 eV on average (0.3% of their size, and 0.02 eV at most), and 4 vacancies' formation energies by 0.01 eV on average (0.3% of their size, and 0.02 eV at most). The search can miss a lower path or form. Of 53 routes that a test searched again, twice as hard and with other potentials, 4 ended with a saddle or a resting form over 0.1 eV lower, and 2 with one that much higher, by up to 23% of the barrier. Binding energies are less sure in proportion. The denser mesh moved 7 of them by 0.03 eV on average (9% of their size, and 0.06 eV at most), and the larger cells moved 10 by 0.04 eV (10%, and 0.14 eV at most).", "doubts": ["Some of these results are doubtful; see the notes after them."], "host": {"name": "orthorhombic MoN", "structure": "MnP type, a distortion of the NiAs stacking, as a model of the hexagonal δ phase, which is unstable at 0 K in r²SCAN", "space_group": "Pnma (62)", "r²SCAN lattice constants, Å": [5.619, 2.854, 5.016], "r²SCAN bulk modulus, GPa": 355, "supercell": "96 sites, at least 10.24 Å from their images", "formation energy, eV per atom": {"r²SCAN": -0.51, "PBEsol": -0.61, "RPBE": -0.22, "optB86b-vdW": -0.59}, "r²SCAN mean Bader charges, e": {"Mo": 1.48, "N": -1.48}, "r²SCAN chemical potentials, in eV from the pure elements'": {"Mo-rich": {"Mo": 0.0, "N": -1.03}, "N-rich": {"Mo": -1.03, "N": 0.0}}}, "values": {"migration barrier, eV": {"r²SCAN": 3.05, "PBEsol": 3.18, "RPBE": 2.86, "optB86b-vdW": 3.08}, "vacancy's formation energy, eV": {"against pure Mo": {"r²SCAN": 1.04, "PBEsol": 1.07, "RPBE": 0.53, "optB86b-vdW": 1.07}, "Mo-rich": {"r²SCAN": 1.04, "PBEsol": 1.07, "RPBE": 0.53, "optB86b-vdW": 1.07}, "N-rich": {"r²SCAN": 0.01, "PBEsol": 0.0, "RPBE": 0.09, "optB86b-vdW": 0.0}}, "activation energy with equilibrium vacancies, eV": {"Mo-rich": {"r²SCAN": 3.56, "PBEsol": 3.92, "RPBE": 2.95, "optB86b-vdW": 3.8}, "N-rich": {"r²SCAN": 3.05, "PBEsol": 3.18, "RPBE": 2.86, "optB86b-vdW": 3.08}}, "binding energy of the lowest pair, eV": {"r²SCAN": 0.53, "PBEsol": 0.32, "RPBE": 0.44, "optB86b-vdW": 0.35}, "activation energy at a fixed concentration of vacancies, eV": {"r²SCAN": 2.52, "PBEsol": 2.85, "RPBE": 2.42, "optB86b-vdW": 2.73}, "r²SCAN binding energy of a pair 4.01 Å apart, partly with the quicker settings, eV": 0.0, "the path's highest hop that moves the guest": {"in which": "the guest moves 2.54 Å", "its top over the lowest pair, eV": {"r²SCAN": 2.18, "PBEsol": 2.23, "RPBE": 2.06, "optB86b-vdW": 2.18}}, "directions": "That barrier is for travel within the (1 0 0) plane or any equivalent. A vacancy that goes further than 4.8 Å from the guest wasn't tried, and might open more directions at that barrier.", "migration barrier in all three dimensions (an upper bound), eV": {"r²SCAN": 3.44, "PBEsol": 3.66, "RPBE": 3.33, "optB86b-vdW": 3.53}, "agreement": "r²SCAN, PBEsol, RPBE and optB86b-vdW put the migration barrier from 2.86 to 3.18 eV, a spread of 10% of r²SCAN's value."}, "rates": {"about": "Each is log₁₀ of a rate in s⁻¹, as ν exp(−E/kT) with that functional's energy. ν is 4.5 THz, the frequency in a sine-shaped well of the limiting hop's r²SCAN height, length and mass. That leaves out the entropy and the number of equivalent hops, which can add two or more decades, and an error of 0.1 eV is 0.75 decades at 400 °C.", "one pair's passages over the highest saddle": {"100 °C": {"r²SCAN": -28.6, "PBEsol": -30.2, "RPBE": -26.0, "optB86b-vdW": -29.0}, "400 °C": {"r²SCAN": -10.2, "PBEsol": -11.1, "RPBE": -8.8, "optB86b-vdW": -10.4}, "800 °C": {"r²SCAN": -1.7, "PBEsol": -2.3, "RPBE": -0.8, "optB86b-vdW": -1.8}}}, "the lowest form, in r²SCAN": {"form": "The guest is on a site of Mo, 0.12 Å from its centre. Empty site: Mo (2.5 Å from the guest).", "guest's nearest atoms' distances, Å": {"N": [2.16, 2.17, 2.18, 2.2, 2.28, 2.33]}, "guest's Bader charge, e": 1.81, "guest's Bader volume, Å³": 8.5, "guest's moment, μB": 0.0, "relaxation volume, Å³": -2.8, "atoms around the guest (x y z from it, Å)": "N -1.53 -1.41 0.58; N 1.56 0.20 1.48; N 1.34 -1.36 -1.05; N -1.45 1.52 0.67; N 1.33 1.53 -1.04; N -1.32 0.10 -1.91; Mo -2.78 0.12 -0.36; Mo 2.79 0.10 -0.33; Mo 0.04 1.65 2.29; Mo 0.01 -2.90 -0.12; Mo 0.01 3.00 -0.06; Mo 0.03 -1.38 -2.84; Mo 0.04 1.57 -2.87; N -1.31 0.14 3.15; N 1.48 -2.74 1.42"}, "the highest saddle, in r²SCAN": {"on a hop in which": "an atom of Mo moves 2.8 Å", "that atom's nearest atoms' distances, Å": {"N": [1.95, 1.96, 2.11, 2.37], "Mo": [2.42]}, "guest's nearest atoms' distances, Å": {"N": [2.15, 2.18, 2.19, 2.2, 2.2, 2.29], "Mo": [2.78, 2.78]}, "guest's Bader charge, e": 1.76, "guest's Bader volume, Å³": 8.3, "guest's moment, μB": 0.02, "relaxation volume, Å³": 1.0, "atoms around the guest (x y z from it, Å)": "N 1.33 -1.45 -0.88; N 1.44 -0.02 1.64; N 1.38 1.48 -0.84; N -1.34 0.02 -1.75; N -1.44 1.43 0.86; N -1.71 -1.34 0.74; Mo -0.21 -2.29 1.56; Mo 2.78 -0.05 -0.16; Mo -2.82 0.11 -0.17; Mo 0.03 1.52 2.45; Mo 0.01 2.92 0.13; Mo 0.03 1.49 -2.64; Mo 0.02 -1.50 -2.65"}, "path": {"about": "Energies here are r²SCAN's with the quicker settings, over form A, which is the lowest with the final ones. These hops can be repeated without end, and each round advances the guest by 1.43 Å along [0 1 0] on average.", "forms": {"A": {"energy, eV": 0.0, "form": "The guest is on a site of Mo, 0.12 Å from its centre. Empty site: Mo (2.5 Å from the guest)."}, "B": {"energy, eV": 0.37, "form": "The guest is on a site of Mo, 0.19 Å from its centre. Empty site: Mo (2.7 Å from the guest)."}}, "hops": [{"from": "A", "to": "A", "in which": "the guest moves 2.44 Å", "top, eV": null, "note": "Its top wasn't converged in DFT, but was judged to lie below the highest."}, {"from": "A", "to": "B", "in which": "an atom of Mo moves 2.8 Å", "top, eV": 3.21}, {"from": "B", "to": "B", "in which": "the guest moves 2.54 Å", "top, eV": 2.16}, {"from": "B", "to": "A", "in which": "an atom of Mo moves 2.8 Å", "top, eV": 3.21}]}, "notes_on_the_results": {"doubts": ["With the quicker settings the perfect supercell distorts by itself, and gains 0.07 eV. Its defects may distort it differently, so their energies are uncertain by about that much.", "The final run for the highest saddle fell 0.17 eV into another electronic or magnetic state, and the atoms weren't relaxed again.", "The final run for another saddle fell 0.14 eV into another electronic or magnetic state, and the atoms weren't relaxed again."]}, "run_times": ["r²SCAN relaxation of the perfect supercell, in our DFT code (96 atoms): 48 s on 16 vCPUs (AMD EPYC).", "r²SCAN single points at the full cutoff, on the fine mesh with a search for lower electronic states, and on the coarse mesh, in our DFT code, 2 runs (95 to 96 atoms): 509 to 607 s each on 16 vCPUs (AMD EPYC).", "single points in PBEsol, RPBE, optB86b-vdW, in our DFT code, 2 runs (95 to 96 atoms): 63 to 98 s each on 8 vCPUs (AMD EPYC).", "relaxations of a reference crystal or molecule in each functional, in our DFT code, 8 runs (1 to 8 atoms): 6 to 66 s each on 8 vCPUs (AMD EPYC).", "a search for forms and paths with the learned potential PET-OMat-S 1.0, which only proposes structures (95 atoms): 1,347 s on 8 vCPUs (AMD EPYC).", "a stretch of the search for the lowest path, which is many r²SCAN relaxations and elastic bands, in our DFT code (95 atoms): 532 s on one H100.", "r²SCAN single points at the full cutoff, on the fine mesh with a search for lower electronic states, and on the coarse mesh, in our DFT code, 10 runs (95 to 96 atoms): 35 to 42 s each on one H100.", "single points in PBEsol, RPBE, optB86b-vdW, in our DFT code, 2 runs (95 to 96 atoms): 13 to 132 s each on one H100.", "a search for single sites' forms with the learned potential PET-OMat-S 1.0, which only proposes structures, 2 runs (95 to 96 atoms): 43 to 493 s each on 4 vCPUs (AMD EPYC, Intel Xeon).", "r²SCAN relaxations of one site, in our DFT code, 2 runs (95 to 96 atoms): 68 to 77 s each on 8 vCPUs (AMD EPYC, AMD EPYC 9755)."]}